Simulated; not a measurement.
{"formula": "CuN2F2", "space_group": "C2/m", "property": "effective masses", "method": {"name": "r²SCAN+rVV10 without spin–orbit coupling or phonons, as the bare bands' conductivity masses, averaged over each edge's carriers at 300 K", "program": "The DFT code and BoltzTraP2 26.3.1", "known_error": "We have no test on magnets or on bands as narrow as its electrons' and holes', whose masses depend strongly on the functional, and whose real carriers often hop as small polarons."}, "notes": ["The layers lie in the ab plane.", "A carrier's mass is the harmonic mean over directions.", "The distance to the next band is the least at one k-point, among the states within 0.1 eV of the edge.", "The masses are averaged over magnetic domains.", "The moments are held in their order, which a real crystal may have lost at 300 K. Another order, even of nearly the same energy, can halve or double a heavy mass.", "Values are capped at 50 mₑ. A heavier mass is only rough, and the interpolation's noise can make it far too light.", "The magnetic cell is 4 times as large as the crystal's primitive cell. That folds the bands, so the next band can be the same one, brought from another wavevector.", "The remaining notes are on the crystal's structure and ground state.", "Without a U, the gap in r²SCAN+rVV10 of a compound with moments on an open d shell can be several times too narrow.", "r²SCAN+rVV10 can choose the wrong magnetic order, or give one to a crystal that really has none."], "caution": "Some of these results are doubtful; see the notes after them.", "structure": {"cell": {"a": 6.167, "b": 2.944, "c": 7.69, "beta": 101.22}, "sites": [["Cu", "2a", 0, 0, 0], ["N", "4i", 0.0214, 0, 0.4343], ["F", "4i", 0.3351, 0, 0.8794]], "relaxed_in": "r²SCAN+rVV10", "starting_structure": "a calculated one from the Alexandria database"}, "values": {"electron_mass_mₑ": "over 50", "electron_masses_by_direction_mₑ": {"along b": "over 50", "at 5° from the normal to the bc plane": "over 50", "at 5° from c": "over 50"}, "electron_mass_within_layers_mₑ": "over 50", "electron_density_of_states_mass_mₑ": 31, "effective_density_of_conduction_states_at_300_K_per_cm3": 4.3e+21, "distance_to_the_next_conduction_band_of_its_spin_eV": 0.21, "hole_mass_mₑ": 10, "hole_masses_by_direction_mₑ": {"along a": 4.2, "along b": 18, "normal to the ab plane": "over 50"}, "hole_mass_within_layers_mₑ": 6.7, "hole_density_of_states_mass_mₑ": 10, "effective_density_of_valence_states_at_300_K_per_cm3": 8.3e+20, "distance_to_the_next_valence_band_of_its_spin_eV": 0.05}, "ground_state": {"method": "r²SCAN+rVV10", "program": "dft", "energy_above_hull_meV_per_atom": 73, "magnetic_order": "antiferromagnetic"}, "notes_on_the_results": {"notes": ["Electrons: 80 mₑ along b, 210 at 5° from the normal to the bc plane and 920 at 5° from c, with a harmonic mean of 160. Within the layers the mass runs from 80 mₑ along b to 210 along a, with a harmonic mean of 120. Their density-of-states mass, with all bands and valleys, is 30.7 mₑ. At the edge's own wavevector, the next band of its spin lies 0.26 eV higher. Among the states within 0.1 eV of the edge, that vertical distance falls to about 0.21 eV.", "Holes: 4.16 mₑ along a, 17.7 along b and 1400 normal to the ab plane, with a harmonic mean of 10.1. Within the layers the mass runs from 4.16 mₑ along a to 17.7 along b, with a harmonic mean of 6.74. Their density-of-states mass, with all bands and valleys, is 10.3 mₑ. At the edge's own wavevector, the next band of its spin lies 0.08 eV lower. Among the states within 0.1 eV of the edge, that vertical distance falls to about 0.05 eV.", "The gap of these bands, 1.62 eV, is well under HSE06's, 4.94, but HSE06 can overstate the gaps of such compounds, so either may be the nearer."]}, "run_times": {"this_property": ["r²SCAN+rVV10 single point with band energies, 5 runs (20 atoms, 200 k-points, spin-polarised): from 23 s (bands at 1 k-point) to 47 s (bands at 320 k-points) on 16 vCPUs (AMD EPYC), summing to 3.1 min.", "BoltzTraP2, band interpolation and Boltzmann transport (20 atoms, 8 bands, 224 irreducible k-points): 6 s on 4 vCPUs (AMD EPYC).", "Together these used 49 vCPU-minutes."]}}